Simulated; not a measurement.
{"series": "addition to dangling bonds, as the crystal changes (reaction: GeH₂(g) → GeH₂*; face: (110); cover of the other sites: H; site: two bonded surface atoms)", "what_changes": "the crystal", "about": "These values are gathered from the members' own records, and the series may have further members that aren't given here. A pair of members is compared in the methods that have both. The methods disagree on it if two put it in opposite orders, each by more than any stated margin, and it's otherwise too close to tell if one is within that margin. Signs are counted likewise. A percentage is null where the mean size is within the margin. Agreement between methods doesn't show that they're right.", "quantities": [{"quantity": "the largest rise on the whole way from the reactants to the products, any desorption included, in eV", "methods_and_checks": ["Plane-wave PAW DFT on slabs in the DFT code, with no zero-point terms. A learned potential proposed the structures, r²SCAN+rVV10 converged them, and any other method is a single point on those. This sort of step missed our check against measurements. Against the measured activation energy of acetylene's sticking on Si(001), with zero-point terms added and the lowest of our mechanisms, r²SCAN+rVV10 was 0.50 eV too low (311% of its size). On the same structures the error was 0.48 eV (302%) in HSE06-D3(BJ), 0.41 eV (255%) in rev-vdW-DF2, 0.01 eV (6%) in RPBE. An apparent activation energy of sticking is only a rough measure of the saddle's energy from the gas. RPBE has no dispersion term, so can put a state that dispersion binds, as it does a large adsorbed molecule, far too high. The methods' agreement is therefore also counted without it. A value “on a cluster” is a hybrid's on the slab, corrected to the named method on a cluster that is cut from it, and so isn't independent of that hybrid's."], "members": [{"member": "Ge, at two bonded surface atoms (bare Ge and bare Ge)", "note": "No saddle was found.", "r²SCAN+rVV10": 0.0}, {"member": "Si, at two bonded surface atoms (bare Si and bare Si)", "note": "No saddle was found.", "r²SCAN+rVV10": 0.0}]}, {"quantity": "the reaction energy, in eV", "methods_and_checks": ["Plane-wave PAW DFT on slabs in the DFT code, with no zero-point terms. A learned potential proposed the structures, r²SCAN+rVV10 converged them, and any other method is a single point on those. This sort of step missed our check against measurements. Against the measured activation energy of acetylene's sticking on Si(001), with zero-point terms added and the lowest of our mechanisms, r²SCAN+rVV10 was 0.50 eV too low (311% of its size). On the same structures the error was 0.48 eV (302%) in HSE06-D3(BJ), 0.41 eV (255%) in rev-vdW-DF2, 0.01 eV (6%) in RPBE. An apparent activation energy of sticking is only a rough measure of the saddle's energy from the gas. RPBE has no dispersion term, so can put a state that dispersion binds, as it does a large adsorbed molecule, far too high. The methods' agreement is therefore also counted without it. A value “on a cluster” is a hybrid's on the slab, corrected to the named method on a cluster that is cut from it, and so isn't independent of that hybrid's."], "members": [{"member": "Ge, at two bonded surface atoms (bare Ge and bare Ge)", "r²SCAN+rVV10": -2.28, "CCSD(T) on a cluster": -2.16, "HSE06-D3(BJ)": -2.26, "rev-vdW-DF2": -1.68, "RPBE": -1.27, "ωB97M-V on a cluster": -1.98}, {"member": "Si, at two bonded surface atoms (bare Si and bare Si)", "r²SCAN+rVV10": -2.92, "CCSD(T) on a cluster": -2.69, "HSE06-D3(BJ)": -2.86, "rev-vdW-DF2": -2.46, "RPBE": -2.07, "ωB97M-V on a cluster": -2.58}], "agreement": {"margin": 0.03, "all methods but CCSD(T) on a cluster and RPBE and ωB97M-V on a cluster": {"on_each_member's_sign": {"agree": 2, "disagree": 0}, "on_each_pair's_order": {"agree": 1, "disagree": 0}}, "all methods": {"on_each_member's_sign": {"agree": 2, "disagree": 0}, "on_each_pair's_order": {"agree": 1, "disagree": 0}}, "HSE06-D3(BJ) against r²SCAN+rVV10": {"on_each_member's_sign": {"agree": 2, "disagree": 0}, "on_each_pair's_order": {"agree": 1, "disagree": 0}, "mean_difference": 0.04, "mean_absolute_difference_as_percent_of_the_mean_size": 1.5, "mean_absolute_difference_in_changes_between_members_as_percent_of_their_mean_size": 6.3}, "rev-vdW-DF2 against r²SCAN+rVV10": {"on_each_member's_sign": {"agree": 2, "disagree": 0}, "on_each_pair's_order": {"agree": 1, "disagree": 0}, "mean_difference": 0.53, "mean_absolute_difference_as_percent_of_the_mean_size": 20.4, "mean_absolute_difference_in_changes_between_members_as_percent_of_their_mean_size": 21.9}, "CCSD(T) on a cluster against r²SCAN+rVV10": {"on_each_member's_sign": {"agree": 2, "disagree": 0}, "on_each_pair's_order": {"agree": 1, "disagree": 0}, "mean_difference": 0.175, "mean_absolute_difference_as_percent_of_the_mean_size": 6.7, "mean_absolute_difference_in_changes_between_members_as_percent_of_their_mean_size": 17.2}, "RPBE against r²SCAN+rVV10": {"on_each_member's_sign": {"agree": 2, "disagree": 0}, "on_each_pair's_order": {"agree": 1, "disagree": 0}, "mean_difference": 0.93, "mean_absolute_difference_as_percent_of_the_mean_size": 35.8, "mean_absolute_difference_in_changes_between_members_as_percent_of_their_mean_size": 25.0}, "ωB97M-V on a cluster against r²SCAN+rVV10": {"on_each_member's_sign": {"agree": 2, "disagree": 0}, "on_each_pair's_order": {"agree": 1, "disagree": 0}, "mean_difference": 0.32, "mean_absolute_difference_as_percent_of_the_mean_size": 12.3, "mean_absolute_difference_in_changes_between_members_as_percent_of_their_mean_size": 6.3}}}]}